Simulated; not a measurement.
{"material": "amorphous In₅₁Sn₄₉ oxide", "nominal_atomic_percent": {"In": 18.58, "O": 63.57, "Sn": 17.85}, "how_its_cells_were_made": "The learned potential PET-MAD-S 1.6 cooled 6 melts of about 97 atoms (starting temperature 3300 to 4000 K) at 74 to 87 K/ps, with its pressure corrected to DFT's, to 45% of their starting temperature, and then to 300 K in a few ps. VASP, in r²SCAN+rVV10 without spin, then relaxed each glass's atoms and volume at 0 K. Springs kept the hot anions from pairing. So fast a quench leaves more disorder than a real glass has, and the composition may really crystallise or unmix.", "cell": "Number 1 of 6. One cell's values scatter about the glass's.", "atoms_in_the_cell": {"In": 18, "O": 63, "Sn": 18}, "structure": {"method": "A learned potential's quench, last relaxed in r²SCAN+rVV10 by our DFT code.", "cubic_cell_side_angstrom": 10.744, "positions_angstrom": {"In": [[0.12, 3.96, 9.14], [7.52, 9.06, 6.04], [10.08, 0.35, 4.42], [10.62, 8.21, 1.31], [4.83, 1.52, 5.29], [1.93, 5.34, 5.92], [5.65, 6.02, 5.76], [3.41, 8.53, 6.19], [5.23, 8.95, 3.1], [10.63, 2.81, 6.35], [2.14, 0.7, 8.18], [4.53, 0.87, 0.36], [7.48, 9.59, 0.01], [5.61, 8.2, 8.51], [5.97, 0.56, 8.01], [5.49, 6.22, 0.47], [8.64, 6.5, 10.24], [2.28, 10.26, 3.11]], "O": [[3.62, 2.33, 1.91], [9.16, 5.01, 3.1], [9.41, 7.96, 3.0], [6.23, 3.94, 0.94], [5.49, 4.26, 7.01], [3.73, 6.0, 4.85], [6.44, 2.5, 9.19], [9.23, 0.13, 2.37], [6.54, 7.74, 4.41], [10.34, 6.18, 0.8], [4.31, 7.03, 7.38], [6.93, 9.38, 1.99], [3.06, 10.67, 9.86], [9.0, 1.03, 10.31], [4.06, 1.67, 7.48], [0.95, 10.09, 1.06], [4.03, 7.72, 10.07], [9.08, 2.66, 1.78], [3.35, 8.61, 4.12], [8.03, 4.37, 5.95], [3.79, 10.01, 1.62], [0.94, 2.33, 8.19], [4.74, 7.22, 2.16], [6.75, 2.39, 3.46], [1.72, 7.09, 7.09], [9.03, 6.58, 5.11], [9.22, 8.61, 10.63], [9.94, 8.65, 6.36], [5.36, 9.56, 6.82], [3.8, 4.99, 1.82], [0.65, 9.5, 4.1], [6.61, 1.77, 6.42], [0.22, 10.27, 8.94], [4.18, 3.3, 4.29], [9.06, 2.56, 7.96], [1.23, 6.48, 4.18], [2.06, 9.67, 7.15], [3.61, 2.59, 10.06], [0.92, 1.29, 2.89], [7.88, 10.22, 7.92], [0.7, 2.71, 0.31], [10.48, 0.7, 6.45], [2.74, 4.65, 7.72], [6.77, 7.56, 10.0], [1.71, 5.03, 10.13], [9.82, 7.05, 8.49], [2.9, 0.91, 4.6], [4.46, 5.2, 9.65], [10.61, 4.81, 7.13], [1.51, 7.88, 9.63], [7.86, 5.11, 8.49], [9.15, 4.16, 10.45], [7.09, 7.22, 6.98], [1.97, 7.8, 1.72], [5.74, 10.21, 9.76], [1.4, 4.12, 2.37], [6.5, 5.03, 3.83], [6.58, 1.16, 1.04], [7.43, 6.35, 1.34], [1.51, 3.47, 5.21], [5.5, 0.11, 3.88], [8.11, 10.44, 4.68], [9.6, 2.42, 4.56]], "Sn": [[2.66, 9.02, 0.15], [10.49, 1.07, 1.13], [8.88, 6.05, 7.03], [7.69, 2.68, 0.18], [10.56, 7.8, 4.64], [3.02, 6.69, 3.07], [2.29, 2.61, 3.63], [7.28, 0.41, 2.93], [5.26, 3.71, 2.66], [8.16, 3.63, 4.1], [7.85, 6.68, 3.22], [2.86, 6.37, 8.91], [7.27, 3.41, 7.53], [4.25, 3.56, 8.42], [9.5, 0.62, 8.24], [0.46, 8.5, 7.98], [2.59, 3.72, 0.66], [10.26, 4.35, 1.54]]}}, "density": {"method": "The volume that VASP's r²SCAN+rVV10 gave after the learned potential's quench.", "known_error": "It was 4% from the measured density (root mean square) in 45 oxide glasses and dense films.", "g_per_cm3": 6.98}, "thermal_conductivity": {"method": "Calculated by the harmonic theory of Allen and Feldman, in r²SCAN+rVV10 without spin, by our plane-wave PAW DFT code. That relaxed the cell's atoms again at its volume, to 0.003 eV/Å, and found its force constants by perturbation theory, at 500 eV and Γ. They were interpolated to 4×4×4 wavevectors, with the long-ranged forces of the Born charges. A mode's diffusivity sums its couplings to the others by the heat flux, and we gave that sum's delta function a Gaussian's standard deviation of 1.1 meV, which is four spacings of the lower half of the modes. The modes have Bose–Einstein statistics, and the structure is frozen at every temperature. Anharmonicity, the long free paths of sound waves, any electrons' heat and a film's interfaces are left out.", "known_error": "It usually reads low, and it failed its check on films. For about 55 bulk oxide glasses at room temperature, it gave a median 0.8 of the measured value, and 0.65 to 1.1 for eight in ten. About a quarter of those were measured as diffusivities, which we multiplied by our own heat capacities. For 19 oxide and nitride films the median was 0.8 too, but that range was 0.5 to 1.6, and it predicted the changes between one laboratory's films no better than assuming none. In–Zn and In–Ga–Zn oxides read 0.45 to 0.75, and no oxide of Hf or Zr could be checked. Other temperatures are nearly unchecked, and the cold values can be much lower still, as Si₃N₄'s was at 100 K.", "at_300_k_w_per_m_k": 0.832, "along_x_y_and_z_at_300_k_w_per_m_k": [0.841, 0.825, 0.83], "by_temperature_w_per_m_k": {"100 K": 0.455, "150 K": 0.605, "200 K": 0.71, "250 K": 0.782, "300 K": 0.832, "400 K": 0.892, "500 K": 0.925, "600 K": 0.945}}, "dielectric_response": {"method": "Perturbation theory in r²SCAN+rVV10 by our DFT code, on a shifted 2×2×2 mesh, with the ions' part from the harmonic modes at Γ. One soft mode can dominate that part in a cell.", "known_error": "These weren't themselves checked against measurements. In 356 oxide cells both constants were a median 2% above those of a method in VASP, whose static constant erred by about 25% against measured oxides. That one was 1.6 to 1.8 times too high for five of nine films with much La or Zr, and only 0.4 to 0.6 of the four highest measured constants, those of Nb₂O₅, SrTa₂O₆, LaLuO₃ and a bismuth borate.", "electronic_dielectric_constant": 4.53, "static_dielectric_constant": 18.8, "mean_born_charges_e": {"In": 3.39, "O": -2.14, "Sn": 4.11}}, "run_times": ["r²SCAN+rVV10 relaxation, perturbation theory with a field and Allen–Feldman sums in our DFT code (99 atoms): 630 s on 16 vCPUs (AMD EPYC)."]}